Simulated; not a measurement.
{"series": "Responses to fields and strains: Wurtzites with 4 Zn on cation sites and 4 Zr on cation sites, in a cell of 48 formula units, stress-free", "what_changes": "the host", "about": "These values are gathered from the members' own records, and the series may have further members that aren't given here. A pair of members is compared in the methods that have both. The methods disagree on it if two put it in opposite orders, each by more than any stated margin, and it's otherwise too close to tell if one is within that margin. Signs are counted likewise. A percentage is null where the mean size is within the margin. Agreement between methods doesn't show that they're right.", "quantities": [{"quantity": "the wurtzite phase's static permittivity along c", "methods_and_checks": [{"for": ["AlN", "Al0.75Sc0.25N"], "about": "DFT, for one domain at 0 K, from structures that the learned potential PET-MAD proposed. Each functional has its own relaxations. Against measurements, the static permittivity of stress-free cells in r²SCAN+rVV10 had errors of −35 to +15% (9 values) in AlN and its alloys."}, {"for": ["GaN"], "about": "DFT, for one domain at 0 K, from structures that the learned potential PET-MAD proposed. Each functional has its own relaxations. Against measurements, the static permittivity of stress-free cells in r²SCAN+rVV10 had errors of +0 to +1% (2 values) in GaN."}], "members": [{"member": "AlN", "r²SCAN+rVV10": 11.69, "r²SCAN": 11.76, "PBEsol": 12.59, "LDA": 12.23, "HSE06": 11.68}, {"member": "GaN", "r²SCAN+rVV10": 12.95, "r²SCAN": 13.07, "PBEsol": 13.79, "LDA": 13.29, "HSE06": 12.85}, {"member": "Al0.75Sc0.25N", "r²SCAN+rVV10": 14.34, "r²SCAN": 14.33, "PBEsol": 15.59, "LDA": 15.4, "HSE06": 14.21}], "agreement": {"margin": 0.05, "all methods": {"on_each_member's_sign": {"agree": 3, "disagree": 0}, "on_each_pair's_order": {"agree": 3, "disagree": 0}}, "r²SCAN against r²SCAN+rVV10": {"on_each_member's_sign": {"agree": 3, "disagree": 0}, "on_each_pair's_order": {"agree": 3, "disagree": 0}, "mean_difference": 0.06, "mean_absolute_difference_as_percent_of_the_mean_size": 0.5, "mean_absolute_difference_in_changes_between_members_as_percent_of_their_mean_size": 4.9}, "PBEsol against r²SCAN+rVV10": {"on_each_member's_sign": {"agree": 3, "disagree": 0}, "on_each_pair's_order": {"agree": 3, "disagree": 0}, "mean_difference": 0.997, "mean_absolute_difference_as_percent_of_the_mean_size": 7.7, "mean_absolute_difference_in_changes_between_members_as_percent_of_their_mean_size": 15.5}, "LDA against r²SCAN+rVV10": {"on_each_member's_sign": {"agree": 3, "disagree": 0}, "on_each_pair's_order": {"agree": 3, "disagree": 0}, "mean_difference": 0.647, "mean_absolute_difference_as_percent_of_the_mean_size": 5.0, "mean_absolute_difference_in_changes_between_members_as_percent_of_their_mean_size": 27.2}, "HSE06 against r²SCAN+rVV10": {"on_each_member's_sign": {"agree": 3, "disagree": 0}, "on_each_pair's_order": {"agree": 3, "disagree": 0}, "mean_difference": -0.08, "mean_absolute_difference_as_percent_of_the_mean_size": 0.6, "mean_absolute_difference_in_changes_between_members_as_percent_of_their_mean_size": 4.5}}}, {"quantity": "the wurtzite phase's e33, in C/m²", "methods_and_checks": [{"for": ["AlN", "Al0.75Sc0.25N"], "about": "DFT, for one domain at 0 K, from structures that the learned potential PET-MAD proposed. Each functional has its own relaxations. Against measurements, the constants e of stress-free cells in r²SCAN+rVV10 had errors of −13 to +24% (14 values) in AlN and its alloys."}, {"for": ["GaN"], "about": "DFT, for one domain at 0 K, from structures that the learned potential PET-MAD proposed. Each functional has its own relaxations. This quantity wasn't checked against measurements in GaN."}], "members": [{"member": "AlN", "r²SCAN+rVV10": 1.76, "r²SCAN": 1.69, "PBEsol": 1.86, "LDA": 1.94, "HSE06": 1.77}, {"member": "GaN", "r²SCAN+rVV10": 1.2, "r²SCAN": 1.12, "PBEsol": 1.19, "LDA": 1.27, "HSE06": 1.18}, {"member": "Al0.75Sc0.25N", "r²SCAN+rVV10": 2.6, "r²SCAN": 2.49, "PBEsol": 2.83, "LDA": 2.99, "HSE06": 2.62}], "agreement": {"margin": 0.015, "all methods": {"on_each_member's_sign": {"agree": 3, "disagree": 0}, "on_each_pair's_order": {"agree": 3, "disagree": 0}}, "r²SCAN against r²SCAN+rVV10": {"on_each_member's_sign": {"agree": 3, "disagree": 0}, "on_each_pair's_order": {"agree": 3, "disagree": 0}, "mean_difference": -0.0867, "mean_absolute_difference_as_percent_of_the_mean_size": 4.7, "mean_absolute_difference_in_changes_between_members_as_percent_of_their_mean_size": 2.9}, "PBEsol against r²SCAN+rVV10": {"on_each_member's_sign": {"agree": 3, "disagree": 0}, "on_each_pair's_order": {"agree": 3, "disagree": 0}, "mean_difference": 0.107, "mean_absolute_difference_as_percent_of_the_mean_size": 6.1, "mean_absolute_difference_in_changes_between_members_as_percent_of_their_mean_size": 17.1}, "LDA against r²SCAN+rVV10": {"on_each_member's_sign": {"agree": 3, "disagree": 0}, "on_each_pair's_order": {"agree": 3, "disagree": 0}, "mean_difference": 0.213, "mean_absolute_difference_as_percent_of_the_mean_size": 11.5, "mean_absolute_difference_in_changes_between_members_as_percent_of_their_mean_size": 22.9}, "HSE06 against r²SCAN+rVV10": {"on_each_member's_sign": {"agree": 3, "disagree": 0}, "on_each_pair's_order": {"agree": 3, "disagree": 0}, "mean_difference": 0.00333, "mean_absolute_difference_as_percent_of_the_mean_size": 0.9, "mean_absolute_difference_in_changes_between_members_as_percent_of_their_mean_size": 2.9}}}, {"quantity": "the wurtzite phase's d33 with its plane clamped, in pm/V", "methods_and_checks": [{"for": ["AlN", "Al0.75Sc0.25N"], "about": "DFT, for one domain at 0 K, from structures that the learned potential PET-MAD proposed. Each functional has its own relaxations. Against measurements, the constants d of stress-free cells in r²SCAN+rVV10 had errors of −22 to +28% (9 values) in AlN and its alloys."}, {"for": ["GaN"], "about": "DFT, for one domain at 0 K, from structures that the learned potential PET-MAD proposed. Each functional has its own relaxations. This quantity wasn't checked against measurements in GaN."}], "members": [{"member": "AlN", "r²SCAN+rVV10": 5.46, "r²SCAN": 5.26, "PBEsol": 6.29, "LDA": 6.27, "HSE06": 5.58}, {"member": "GaN", "r²SCAN+rVV10": 3.59, "r²SCAN": 3.4, "PBEsol": 3.77, "LDA": 3.76, "HSE06": 3.57}, {"member": "Al0.75Sc0.25N", "r²SCAN+rVV10": 12.61, "r²SCAN": 11.91, "PBEsol": 15.66, "LDA": 16.25, "HSE06": 12.91}], "agreement": {"margin": 0.05, "all methods": {"on_each_member's_sign": {"agree": 3, "disagree": 0}, "on_each_pair's_order": {"agree": 3, "disagree": 0}}, "r²SCAN against r²SCAN+rVV10": {"on_each_member's_sign": {"agree": 3, "disagree": 0}, "on_each_pair's_order": {"agree": 3, "disagree": 0}, "mean_difference": -0.363, "mean_absolute_difference_as_percent_of_the_mean_size": 5.0, "mean_absolute_difference_in_changes_between_members_as_percent_of_their_mean_size": 5.7}, "PBEsol against r²SCAN+rVV10": {"on_each_member's_sign": {"agree": 3, "disagree": 0}, "on_each_pair's_order": {"agree": 3, "disagree": 0}, "mean_difference": 1.35, "mean_absolute_difference_as_percent_of_the_mean_size": 18.7, "mean_absolute_difference_in_changes_between_members_as_percent_of_their_mean_size": 31.8}, "LDA against r²SCAN+rVV10": {"on_each_member's_sign": {"agree": 3, "disagree": 0}, "on_each_pair's_order": {"agree": 3, "disagree": 0}, "mean_difference": 1.54, "mean_absolute_difference_as_percent_of_the_mean_size": 21.3, "mean_absolute_difference_in_changes_between_members_as_percent_of_their_mean_size": 38.5}, "HSE06 against r²SCAN+rVV10": {"on_each_member's_sign": {"agree": 3, "disagree": 0}, "on_each_pair's_order": {"agree": 3, "disagree": 0}, "mean_difference": 0.133, "mean_absolute_difference_as_percent_of_the_mean_size": 2.0, "mean_absolute_difference_in_changes_between_members_as_percent_of_their_mean_size": 3.5}}}, {"quantity": "the wurtzite phase's thickness coupling kt², in %", "methods_and_checks": [{"for": ["AlN", "Al0.75Sc0.25N"], "about": "DFT, for one domain at 0 K, from structures that the learned potential PET-MAD proposed. Each functional has its own relaxations. Against measurements, the coupling of stress-free cells in r²SCAN+rVV10 had errors of −4 to +94% (7 values) in AlN and its alloys."}, {"for": ["GaN"], "about": "DFT, for one domain at 0 K, from structures that the learned potential PET-MAD proposed. Each functional has its own relaxations. This quantity wasn't checked against measurements in GaN."}], "members": [{"member": "AlN", "r²SCAN+rVV10": 8.5, "r²SCAN": 7.9, "PBEsol": 9.5, "LDA": 10.1, "HSE06": 8.7}, {"member": "GaN", "r²SCAN+rVV10": 3.6, "r²SCAN": 3.2, "PBEsol": 3.5, "LDA": 3.9, "HSE06": 3.6}, {"member": "Al0.75Sc0.25N", "r²SCAN+rVV10": 20.5, "r²SCAN": 19.0, "PBEsol": 24.3, "LDA": 26.3, "HSE06": 21.2}], "agreement": {"margin": 0.15, "all methods": {"on_each_member's_sign": {"agree": 3, "disagree": 0}, "on_each_pair's_order": {"agree": 3, "disagree": 0}}, "r²SCAN against r²SCAN+rVV10": {"on_each_member's_sign": {"agree": 3, "disagree": 0}, "on_each_pair's_order": {"agree": 3, "disagree": 0}, "mean_difference": -0.833, "mean_absolute_difference_as_percent_of_the_mean_size": 7.7, "mean_absolute_difference_in_changes_between_members_as_percent_of_their_mean_size": 6.5}, "PBEsol against r²SCAN+rVV10": {"on_each_member's_sign": {"agree": 3, "disagree": 0}, "on_each_pair's_order": {"agree": 3, "disagree": 0}, "mean_difference": 1.57, "mean_absolute_difference_as_percent_of_the_mean_size": 15.0, "mean_absolute_difference_in_changes_between_members_as_percent_of_their_mean_size": 23.1}, "LDA against r²SCAN+rVV10": {"on_each_member's_sign": {"agree": 3, "disagree": 0}, "on_each_pair's_order": {"agree": 3, "disagree": 0}, "mean_difference": 2.57, "mean_absolute_difference_as_percent_of_the_mean_size": 23.6, "mean_absolute_difference_in_changes_between_members_as_percent_of_their_mean_size": 32.5}, "HSE06 against r²SCAN+rVV10": {"on_each_member's_sign": {"agree": 3, "disagree": 0}, "on_each_pair's_order": {"agree": 3, "disagree": 0}, "mean_difference": 0.3, "mean_absolute_difference_as_percent_of_the_mean_size": 2.8, "mean_absolute_difference_in_changes_between_members_as_percent_of_their_mean_size": 4.1}}}, {"quantity": "the wurtzite phase's C33, in GPa", "methods_and_checks": [{"for": ["AlN", "Al0.75Sc0.25N"], "about": "DFT, for one domain at 0 K, from structures that the learned potential PET-MAD proposed. Each functional has its own relaxations. Against measurements, the stiffness of stress-free cells in r²SCAN+rVV10 had errors of −16 to +14% (19 values) in AlN and its alloys."}, {"for": ["GaN"], "about": "DFT, for one domain at 0 K, from structures that the learned potential PET-MAD proposed. Each functional has its own relaxations. Against measurements, the stiffness of stress-free cells in r²SCAN+rVV10 had errors of −2 to +5% (5 values) in GaN."}], "members": [{"member": "AlN", "r²SCAN+rVV10": 323.0, "r²SCAN": 322.0, "PBEsol": 296.0, "LDA": 310.0, "HSE06": 318.0}, {"member": "GaN", "r²SCAN+rVV10": 335.0, "r²SCAN": 331.0, "PBEsol": 316.0, "LDA": 338.0, "HSE06": 331.0}, {"member": "Al0.75Sc0.25N", "r²SCAN+rVV10": 206.0, "r²SCAN": 209.0, "PBEsol": 181.0, "LDA": 184.0, "HSE06": 203.0}], "agreement": {"margin": 1.5, "all methods": {"on_each_member's_sign": {"agree": 3, "disagree": 0}, "on_each_pair's_order": {"agree": 3, "disagree": 0}}, "r²SCAN against r²SCAN+rVV10": {"on_each_member's_sign": {"agree": 3, "disagree": 0}, "on_each_pair's_order": {"agree": 3, "disagree": 0}, "mean_difference": -0.667, "mean_absolute_difference_as_percent_of_the_mean_size": 0.9, "mean_absolute_difference_in_changes_between_members_as_percent_of_their_mean_size": 5.4}, "PBEsol against r²SCAN+rVV10": {"on_each_member's_sign": {"agree": 3, "disagree": 0}, "on_each_pair's_order": {"agree": 3, "disagree": 0}, "mean_difference": -23.7, "mean_absolute_difference_as_percent_of_the_mean_size": 8.2, "mean_absolute_difference_in_changes_between_members_as_percent_of_their_mean_size": 6.2}, "LDA against r²SCAN+rVV10": {"on_each_member's_sign": {"agree": 3, "disagree": 0}, "on_each_pair's_order": {"agree": 3, "disagree": 0}, "mean_difference": -10.7, "mean_absolute_difference_as_percent_of_the_mean_size": 4.4, "mean_absolute_difference_in_changes_between_members_as_percent_of_their_mean_size": 19.4}, "HSE06 against r²SCAN+rVV10": {"on_each_member's_sign": {"agree": 3, "disagree": 0}, "on_each_pair's_order": {"agree": 3, "disagree": 0}, "mean_difference": -4.0, "mean_absolute_difference_as_percent_of_the_mean_size": 1.4, "mean_absolute_difference_in_changes_between_members_as_percent_of_their_mean_size": 1.6}}}]}